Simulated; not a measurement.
{"material": "amorphous Ca₀.₆Ga₀.₄O₁.₂ on monolayer MoS₂", "family": "amorphous insulators on monolayer channels", "design": {"channel": "MoS2", "host": "Ca", "guest": "Ga", "share": 0.4, "nitrogen": 0}, "what": "one periodic stack of amorphous Ca₀.₆Ga₀.₄O₁.₂ and monolayer MoS₂, with two interfaces", "formula": "Ca36Ga24Mo12H8O76S24", "method": "A stack is periodic, with one perfect trigonal prismatic sheet of 12 formula units between the two faces of a film of the insulator. The film was melted and quenched alone by the learned potential PET-MAD, with every mass set to 25 u, and four hydrogens on each face, which extra anions balance (two H₂O in an oxide). Restraints kept it within 21 Å, the anions apart, and each hydrogen on an anion near its face. That potential, with D3's dispersion, laid the sheet on the film and set the stack's height. Then r²SCAN+rVV10 relaxed its atoms for up to about eight steps at Γ, and r²SCAN at one other k-point lined up the sheet and the film's middle by the potentials at their atoms. The insulator's edges are medians over 6 cells of the glass alone, which PET-MAD quenched and r²SCAN relaxed. They are from PBE0 with 1/ε∞ of exact exchange, in one snapshot of PET-MAD's zero-point and 300 K vibrations. The sheet is cut from the 2H crystal, as r²SCAN+rVV10 relaxes that. Its edges are the free sheet's in HSE06, each moved as spin–orbit coupling moves r²SCAN's. The code is our DFT code, but for the crystal, the spin–orbit shifts and the glass's ε∞, which are VASP's.", "check_against_measurements": {"summary": "This method failed its check, against 20 barriers for holes by photoemission on MoS₂ and WS₂ of one or more layers. A change of insulator was 1.31 eV off (root mean square), where 0.5 was allowed and predicting no change gives 1.28. The values were 1.0 eV off, and the worst, one each of TiO₂ and ZnO, 2.5 eV. Three changes of channel on silica were 0.95 eV off, against 0.57. Six conduction edges by internal photoemission were from 0.4 eV too low to 1.4 eV too high. These figures are from before hydrogen was tethered to the anions in the melt. The channel's gap, which the barrier for electrons subtracts, is unchecked, as are the density, the permittivity and the bonds.", "properties": {}}, "caveats": ["The barriers rest on the dipoles of the film's faces, which the potential and the assumed amount of hydrogen set, and the standard errors leave that out. The potential feels no long-range field, and nothing keeps a film unpolarised. So a stack's barriers are for the film's middle, between faces whose own can differ by 2 eV. An insulator that is grown on a sheet may meet it quite differently, and its screening of the sheet's gap isn't included.", "A stack has a gap if r²SCAN gives it over 0.3 eV at its one k-point. The others are averaged in, and the mean is unsound if they are the majority.", "By our own rule, a cell is partly crystallised if its cations' strongest Bragg peak is over half a perfect crystal's. Glassy ones have 0.15 to 0.4 of it, and some lie between.", "The hybrid's gaps of these glasses can miss those of real films by about 2 eV either way. Silica's is 9.9 eV against a measured 8.9 (Afanas'ev and Stesmans, 2000).", "The quick quench leaves defects in some films, such as molecules of water, or silicon with under four anions."], "this_stack": {"electron_barrier_ev": 2.866, "hole_barrier_ev": 0.466, "r2scan_gap_at_one_k_point_ev": 0.845}, "mean_of_all_stacks": {"electron_barrier_ev": 2.631, "hole_barrier_ev": 0.701, "percent_with_a_gap": 100.0}, "partly_crystallised": false, "strongest_bragg_peak_of_the_cations": 0.208, "closest_pair_across_without_hydrogen": {"atoms": "S–O", "angstrom": 2.94}, "hydrogens_on_no_anion": 0, "oxygens_with_two_or_more_hydrogens": 0, "quench_ps": 15.0, "structure_from_learned_potential": {"lattice_angstrom": [[11.0, 0.0, 0.0], [-5.5, 9.526, 0.0], [0.0, 0.0, 27.045]], "sites_fractional": [["Mo", 0.1414, 0.6364, 0.0536], ["S", 0.8082, 0.3046, 0.9953], ["S", 0.8021, 0.3004, 0.1088], ["Mo", 0.3051, 0.968, 0.0527], ["S", 0.9741, 0.6358, 0.9967], ["S", 0.9738, 0.6362, 0.1109], ["Mo", 0.1384, 0.1355, 0.0539], ["S", 0.8067, 0.8029, 0.9957], ["S", 0.8064, 0.804, 0.1109], ["Mo", 0.3081, 0.4704, 0.0539], ["S", 0.9737, 0.1358, 0.9957], ["S", 0.9716, 0.136, 0.1111], ["Mo", 0.4733, 0.8024, 0.0527], ["S", 0.1419, 0.4693, 0.9969], ["S", 0.141, 0.4702, 0.111], ["Mo", 0.4735, 0.3027, 0.0539], ["S", 0.1389, 0.9702, 0.9959], ["S", 0.1406, 0.9697, 0.111], ["Mo", 0.6403, 0.6374, 0.0535], ["S", 0.3058, 0.3027, 0.9971], ["S", 0.3066, 0.3028, 0.1114], ["Mo", 0.807, 0.9697, 0.0531], ["S", 0.4735, 0.6351, 0.9958], ["S", 0.4742, 0.6378, 0.1109], ["Mo", 0.6385, 0.1345, 0.0517], ["S", 0.3058, 0.8021, 0.9951], ["S", 0.3074, 0.8034, 0.1106], ["Mo", 0.8058, 0.4699, 0.0532], ["S", 0.4706, 0.1354, 0.9957], ["S", 0.4729, 0.1336, 0.1096], ["Mo", 0.9729, 0.8035, 0.0536], ["S", 0.6396, 0.4707, 0.9959], ["S", 0.6404, 0.4709, 0.1111], ["Mo", 0.9737, 0.3021, 0.0532], ["S", 0.6406, 0.9686, 0.9949], ["S", 0.6395, 0.9703, 0.11], ["Ca", 0.2499, 0.4225, 0.4548], ["Ga", 0.4763, 0.5681, 0.7379], ["Ca", 0.5941, 0.4026, 0.4804], ["O", 0.9473, 0.6602, 0.618], ["Ca", 0.5695, 0.0019, 0.6026], ["Ga", 0.0653, 0.1347, 0.3708], ["Ga", 0.4447, 0.0923, 0.5129], ["Ga", 0.548, 0.5994, 0.2867], ["O", 0.046, 0.261, 0.412], ["O", 0.5851, 0.4532, 0.2856], ["O", 0.9347, 0.2348, 0.7434], ["O", 0.3595, 0.4791, 0.2724], ["Ca", 0.5738, 0.2172, 0.689], ["Ca", 0.9365, 0.0526, 0.6049], ["Ga", 0.0148, 0.9635, 0.7245], ["O", 0.5083, 0.22, 0.2134], ["O", 0.3373, 0.2465, 0.6846], ["O", 0.1783, 0.6947, 0.7097], ["O", 0.4312, 0.0995, 0.309], ["Ga", 0.9448, 0.7318, 0.5583], ["Ga", 0.891, 0.2853, 0.6812], ["Ca", 0.9502, 0.0974, 0.4738], ["O", 0.1477, 0.9348, 0.6912], ["O", 0.891, 0.9648, 0.6829], ["O", 0.436, 0.7634, 0.8515], ["O", 0.1042, 0.0483, 0.4222], ["O", 0.7816, 0.0622, 0.5498], ["O", 0.118, 0.1218, 0.7649], ["O", 0.2082, 0.264, 0.8597], ["O", 0.986, 0.7148, 0.8835], ["O", 0.2392, 0.2375, 0.3371], ["Ca", 0.3167, 0.7134, 0.3896], ["Ca", 0.4076, 0.8368, 0.732], ["O", 0.4979, 0.5174, 0.449], ["O", 0.7698, 0.8035, 0.4553], ["Ca", 0.7727, 0.4327, 0.591], ["O", 0.6206, 0.6459, 0.3539], ["O", 0.0516, 0.3476, 0.2985], ["O", 0.075, 0.7411, 0.5123], ["Ga", 0.651, 0.2102, 0.4201], ["Ca", 0.9185, 0.1618, 0.2534], ["O", 0.6211, 0.2624, 0.8895], ["O", 0.6206, 0.2216, 0.5422], ["O", 0.4011, 0.8949, 0.2212], ["O", 0.823, 0.4025, 0.6996], ["Ca", 0.1204, 0.4182, 0.5738], ["Ca", 0.709, 0.9809, 0.7126], ["O", 0.4869, 0.0615, 0.4502], ["O", 0.5775, 0.5947, 0.8427], ["O", 0.1255, 0.2597, 0.5204], ["O", 0.0579, 0.0611, 0.234], ["Ga", 0.3396, 0.9164, 0.2832], ["Ca", 0.4711, 0.07, 0.8252], ["Ca", 0.1657, 0.317, 0.7078], ["Ga", 0.1367, 0.8071, 0.7457], ["Ga", 0.2688, 0.0817, 0.6501], ["O", 0.5358, 0.2929, 0.4015], ["O", 0.9592, 0.7869, 0.7557], ["O", 0.5789, 0.7571, 0.5418], ["Ga", 0.5944, 0.7777, 0.8253], ["Ca", 0.3747, 0.2141, 0.9003], ["O", 0.5408, 0.8141, 0.4145], ["O", 0.449, 0.2721, 0.8125], ["O", 0.7741, 0.352, 0.3001], ["Ca", 0.5888, 0.9241, 0.4852], ["O", 0.6785, 0.0516, 0.2685], ["O", 0.1987, 0.838, 0.4042], ["Ga", 0.4412, 0.4005, 0.6435], ["O", 0.1508, 0.8364, 0.2924], ["O", 0.9153, 0.031, 0.3294], ["O", 0.684, 0.1324, 0.3648], ["O", 0.5201, 0.8453, 0.6602], ["O", 0.633, 0.7754, 0.2591], ["O", 0.3966, 0.9143, 0.5352], ["O", 0.2421, 0.6531, 0.5826], ["O", 0.3021, 0.5053, 0.3769], ["Ca", 0.8418, 0.7306, 0.8286], ["Ca", 0.6738, 0.9249, 0.3458], ["O", 0.861, 0.2566, 0.8542], ["Ga", 0.0825, 0.7447, 0.3528], ["O", 0.3983, 0.524, 0.6763], ["O", 0.3308, 0.0084, 0.891], ["Ca", 0.9182, 0.3266, 0.367], ["O", 0.6137, 0.5211, 0.7437], ["Ga", 0.2768, 0.2561, 0.7988], ["Ca", 0.9436, 0.8604, 0.2864], ["Ca", 0.2366, 0.788, 0.87], ["O", 0.1252, 0.5383, 0.8804], ["Ca", 0.7938, 0.3061, 0.7786], ["O", 0.3546, 0.4045, 0.5852], ["O", 0.8934, 0.6411, 0.2425], ["Ca", 0.9865, 0.5259, 0.4699], ["O", 0.5957, 0.0937, 0.7553], ["Ca", 0.9955, 0.8305, 0.4404], ["O", 0.7682, 0.1554, 0.4598], ["O", 0.6168, 0.4294, 0.642], ["Ca", 0.4461, 0.6659, 0.6087], ["O", 0.7647, 0.5928, 0.5293], ["Ca", 0.7538, 0.507, 0.352], ["Ga", 0.6022, 0.6898, 0.4196], ["O", 0.5479, 0.7512, 0.7571], ["Ga", 0.2448, 0.7351, 0.5228], ["Ga", 0.7272, 0.7466, 0.5217], ["Ca", 0.7157, 0.4108, 0.2265], ["Ga", 0.7852, 0.2169, 0.5242], ["Ca", 0.027, 0.5279, 0.2692], ["Ga", 0.6272, 0.1676, 0.3042], ["O", 0.0331, 0.2982, 0.6417], ["Ga", 0.5984, 0.4572, 0.8081], ["O", 0.9077, 0.8752, 0.5468], ["Ca", 0.9625, 0.1365, 0.823], ["O", 0.3712, 0.2077, 0.5083], ["O", 0.168, 0.0902, 0.5978], ["Ca", 0.4495, 0.4143, 0.3706], ["Ga", 0.2576, 0.2323, 0.552], ["Ca", 0.327, 0.0752, 0.3952], ["O", 0.921, 0.3963, 0.5393], ["O", 0.3171, 0.4353, 0.7745], ["O", 0.7757, 0.4881, 0.8186], ["O", 0.4298, 0.8281, 0.3143], ["O", 0.7274, 0.1493, 0.6536], ["O", 0.9083, 0.3588, 0.2118], ["Ga", 0.5339, 0.8687, 0.252], ["O", 0.2238, 0.6096, 0.4741], ["Ga", 0.2247, 0.4075, 0.3209], ["Ca", 0.8702, 0.4596, 0.8876], ["Ca", 0.319, 0.5192, 0.8545], ["Ca", 0.1878, 0.7752, 0.6361], ["O", 0.9164, 0.7395, 0.3617], ["O", 0.4014, 0.0334, 0.6409], ["O", 0.0529, 0.5668, 0.3529], ["Ca", 0.3609, 0.2516, 0.2626], ["O", 0.7962, 0.4071, 0.4256], ["O", 0.2731, 0.8828, 0.7912], ["O", 0.7833, 0.9061, 0.8257], ["Ca", 0.808, 0.5945, 0.6939], ["H", 0.4852, 0.1246, 0.2062], ["H", 0.9469, 0.3726, 0.1791], ["H", 0.9445, 0.6886, 0.213], ["H", 0.0685, 0.0433, 0.1999], ["H", 0.1222, 0.5021, 0.9131], ["H", 0.7737, 0.1982, 0.8714], ["H", 0.0034, 0.7725, 0.9123], ["H", 0.6066, 0.1993, 0.9165]]}, "structure_after_r2scan": {"lattice_angstrom": [[11.0, 0.0, 0.0], [-5.5, 9.526, 0.0], [0.0, 0.0, 27.045]], "sites_fractional": [["Mo", 0.0877, 0.575, 0.0537], ["S", 0.7544, 0.2411, 0.9971], ["S", 0.7505, 0.2392, 0.1121], ["Mo", 0.2537, 0.9084, 0.0538], ["S", 0.9187, 0.5735, 0.997], ["S", 0.9205, 0.5751, 0.1117], ["Mo", 0.0861, 0.0742, 0.0548], ["S", 0.7536, 0.7427, 0.996], ["S", 0.7529, 0.7413, 0.1121], ["Mo", 0.2546, 0.4088, 0.0539], ["S", 0.92, 0.075, 0.9969], ["S", 0.9191, 0.0744, 0.1126], ["Mo", 0.4197, 0.7417, 0.0536], ["S", 0.0864, 0.407, 0.9963], ["S", 0.0897, 0.4096, 0.1114], ["Mo", 0.4205, 0.2402, 0.0548], ["S", 0.0866, 0.909, 0.9965], ["S", 0.0866, 0.9072, 0.1122], ["Mo", 0.5869, 0.5759, 0.0537], ["S", 0.2529, 0.2402, 0.9971], ["S", 0.2543, 0.2419, 0.1123], ["Mo", 0.7529, 0.9081, 0.0543], ["S", 0.42, 0.5749, 0.9956], ["S", 0.4206, 0.5759, 0.1116], ["Mo", 0.5851, 0.0737, 0.0543], ["S", 0.2533, 0.7423, 0.9955], ["S", 0.2539, 0.7418, 0.1117], ["Mo", 0.7522, 0.4069, 0.0546], ["S", 0.4199, 0.0742, 0.9962], ["S", 0.4187, 0.073, 0.1123], ["Mo", 0.9193, 0.7418, 0.0541], ["S", 0.5863, 0.408, 0.9966], ["S", 0.5864, 0.4094, 0.1121], ["Mo", 0.9203, 0.2414, 0.0548], ["S", 0.5869, 0.9084, 0.996], ["S", 0.5851, 0.9069, 0.1121], ["Ca", 0.2633, 0.4389, 0.4546], ["Ga", 0.4883, 0.5907, 0.7392], ["Ca", 0.6075, 0.4189, 0.4794], ["O", 0.9564, 0.6775, 0.6178], ["Ca", 0.5889, 0.0181, 0.6032], ["Ga", 0.0792, 0.1505, 0.37], ["Ga", 0.4601, 0.11, 0.5131], ["Ga", 0.558, 0.6138, 0.2857], ["O", 0.0595, 0.2752, 0.4117], ["O", 0.5915, 0.4644, 0.2851], ["O", 0.9468, 0.2481, 0.7452], ["O", 0.3693, 0.4972, 0.2705], ["Ca", 0.5919, 0.2361, 0.6901], ["Ca", 0.9536, 0.0696, 0.6049], ["Ga", 0.0328, 0.9802, 0.7255], ["O", 0.5079, 0.2376, 0.205], ["O", 0.3569, 0.2612, 0.6861], ["O", 0.1937, 0.7104, 0.7081], ["O", 0.4472, 0.1174, 0.3051], ["Ga", 0.9587, 0.7503, 0.5575], ["Ga", 0.9063, 0.303, 0.6828], ["Ca", 0.9654, 0.1128, 0.4742], ["O", 0.1634, 0.9497, 0.6924], ["O", 0.9114, 0.9865, 0.684], ["O", 0.4513, 0.7789, 0.8599], ["O", 0.1197, 0.063, 0.4204], ["O", 0.7971, 0.0795, 0.5504], ["O", 0.1344, 0.1388, 0.7664], ["O", 0.2256, 0.2827, 0.8622], ["O", 0.9957, 0.7275, 0.8864], ["O", 0.251, 0.2543, 0.3354], ["Ca", 0.3293, 0.728, 0.3888], ["Ca", 0.426, 0.8674, 0.7247], ["O", 0.5105, 0.5324, 0.4476], ["O", 0.7836, 0.8188, 0.4536], ["Ca", 0.7845, 0.4514, 0.5894], ["O", 0.6327, 0.6612, 0.3525], ["O", 0.0612, 0.3595, 0.2972], ["O", 0.0912, 0.7596, 0.5127], ["Ga", 0.6666, 0.227, 0.4203], ["Ca", 0.9305, 0.172, 0.2536], ["O", 0.6307, 0.2694, 0.8927], ["O", 0.6362, 0.2392, 0.5421], ["O", 0.4157, 0.9099, 0.2187], ["O", 0.8388, 0.4201, 0.703], ["Ca", 0.135, 0.4353, 0.5749], ["Ca", 0.7291, 0.999, 0.7145], ["O", 0.5015, 0.0794, 0.4501], ["O", 0.5905, 0.6124, 0.8448], ["O", 0.1406, 0.2752, 0.5217], ["O", 0.0836, 0.0846, 0.2343], ["Ga", 0.352, 0.9318, 0.2806], ["Ca", 0.4801, 0.08, 0.8249], ["Ca", 0.1827, 0.3324, 0.7081], ["Ga", 0.151, 0.8189, 0.7457], ["Ga", 0.288, 0.0958, 0.6517], ["O", 0.5517, 0.3093, 0.3995], ["O", 0.9753, 0.803, 0.757], ["O", 0.5915, 0.7728, 0.5401], ["Ga", 0.6041, 0.7953, 0.8279], ["Ca", 0.3877, 0.2273, 0.9007], ["O", 0.5538, 0.83, 0.4136], ["O", 0.4631, 0.2885, 0.8144], ["O", 0.7859, 0.3678, 0.299], ["Ca", 0.6028, 0.9415, 0.4844], ["O", 0.6917, 0.0666, 0.268], ["O", 0.2121, 0.8526, 0.4026], ["Ga", 0.4573, 0.4172, 0.6456], ["O", 0.164, 0.8552, 0.2906], ["O", 0.929, 0.0458, 0.3283], ["O", 0.6993, 0.1482, 0.3649], ["O", 0.5505, 0.8612, 0.6598], ["O", 0.6447, 0.7892, 0.2571], ["O", 0.4123, 0.9329, 0.536], ["O", 0.2585, 0.6708, 0.5826], ["O", 0.3135, 0.5194, 0.3759], ["Ca", 0.8538, 0.7471, 0.8288], ["Ca", 0.6882, 0.94, 0.3457], ["O", 0.8858, 0.2815, 0.8573], ["Ga", 0.0974, 0.7596, 0.3507], ["O", 0.4115, 0.5395, 0.6776], ["O", 0.3333, 0.0156, 0.8921], ["Ca", 0.9335, 0.3439, 0.3676], ["O", 0.6304, 0.5487, 0.7455], ["Ga", 0.2914, 0.2743, 0.8004], ["Ca", 0.9567, 0.8746, 0.2861], ["Ca", 0.2451, 0.7933, 0.8689], ["O", 0.1313, 0.5441, 0.8771], ["Ca", 0.8095, 0.3249, 0.7805], ["O", 0.3709, 0.4206, 0.587], ["O", 0.8997, 0.6534, 0.2406], ["Ca", 0.0005, 0.5435, 0.4706], ["O", 0.6113, 0.1135, 0.757], ["Ca", 0.0093, 0.8448, 0.4387], ["O", 0.7838, 0.1726, 0.46], ["O", 0.6335, 0.4462, 0.6436], ["Ca", 0.4631, 0.6809, 0.6082], ["O", 0.7796, 0.6107, 0.528], ["Ca", 0.7632, 0.5204, 0.3518], ["Ga", 0.6147, 0.7049, 0.4185], ["O", 0.5495, 0.7706, 0.7605], ["Ga", 0.2612, 0.7533, 0.5229], ["Ga", 0.7414, 0.7645, 0.5203], ["Ca", 0.7187, 0.4227, 0.2268], ["Ga", 0.8011, 0.2342, 0.5244], ["Ca", 0.0259, 0.5323, 0.2688], ["Ga", 0.642, 0.182, 0.3048], ["O", 0.0491, 0.3174, 0.6435], ["Ga", 0.6093, 0.4755, 0.8086], ["O", 0.9213, 0.8935, 0.546], ["Ca", 0.9735, 0.1507, 0.8209], ["O", 0.3878, 0.2266, 0.5088], ["O", 0.1881, 0.1049, 0.5988], ["Ca", 0.4603, 0.428, 0.3695], ["Ga", 0.2744, 0.2494, 0.5532], ["Ca", 0.342, 0.0892, 0.3942], ["O", 0.9364, 0.414, 0.5396], ["O", 0.3315, 0.4522, 0.7762], ["O", 0.7849, 0.5032, 0.8209], ["O", 0.4422, 0.8453, 0.3129], ["O", 0.7426, 0.1671, 0.6555], ["O", 0.9056, 0.3658, 0.2091], ["Ga", 0.547, 0.884, 0.2514], ["O", 0.2381, 0.627, 0.4738], ["Ga", 0.2357, 0.424, 0.3194], ["Ca", 0.8804, 0.4807, 0.8892], ["Ca", 0.3365, 0.5366, 0.8571], ["Ca", 0.1937, 0.7876, 0.6345], ["O", 0.93, 0.7527, 0.3599], ["O", 0.4167, 0.0391, 0.6466], ["O", 0.0706, 0.5828, 0.3505], ["Ca", 0.3653, 0.2619, 0.2615], ["O", 0.8126, 0.4239, 0.4247], ["O", 0.2885, 0.8931, 0.7913], ["O", 0.7941, 0.9219, 0.8261], ["Ca", 0.8219, 0.611, 0.6942], ["H", 0.4911, 0.1423, 0.2037], ["H", 0.9512, 0.3833, 0.1775], ["H", 0.9572, 0.7032, 0.2125], ["H", 0.0973, 0.0637, 0.2009], ["H", 0.0777, 0.4426, 0.875], ["H", 0.799, 0.2228, 0.8749], ["H", 0.0252, 0.7972, 0.9122], ["H", 0.6165, 0.2005, 0.9176]]}, "definitions": "The barrier for holes is the channel's valence edge less the insulator's, and that for electrons is the insulator's conduction edge less the channel's. By our own rule, the glass's valence edge passes over one filled level for every 20 anions, which in oxides usually puts it 0.2 to 0.7 eV under the highest, and with nitrogen can put it further. Its conduction edge passes over up to as many empty levels that are spread over fewer than ten atoms.", "run_times": ["r²SCAN and HSE06 on the channel in our DFT code, 2 runs (3 to 12 atoms): 8 to 30 s each on 16 vCPUs (AMD EPYC, Intel Xeon).", "melt, quench and vibrations of the glass with PET-MAD, 6 runs (121 atoms): 2,902 to 3,726 s each on 4 vCPUs (AMD EPYC).", "r²SCAN relaxation of the glass in our DFT code, 6 runs (121 atoms): 150 to 550 s each on 16 vCPUs (AMD EPYC, Intel Xeon).", "levels of the glass in our DFT code, once with HSE06 and twice with dielectric-dependent PBE0, 6 runs (121 atoms): 398 to 678 s each on 16 vCPUs (AMD EPYC, Intel Xeon).", "melt and quench of the film with PET-MAD, 16 runs (144 atoms): 1,840 to 4,546 s each on 4 vCPUs (AMD EPYC).", "relaxation of the sheet on the film with PET-MAD and D3, 16 runs (180 atoms): 439 to 1,030 s each on 4 vCPUs (AMD EPYC).", "r²SCAN+rVV10 relaxation of the stack in our DFT code, 16 runs (180 atoms): 79 to 200 s each on 16 vCPUs (AMD EPYC, Intel Xeon)."]}